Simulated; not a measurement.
{"formula": "NiRhAs", "space_group": "Pnma", "property": "Bader charges", "method": {"name": "r²SCAN, with Bader's analysis of the density", "program": "our DFT code", "known_error": "In our tests on over 100 crystals, our DFT code's and VASP's mean charges of an element differed by 0.01 e in the median, and by about 0.3 e at most, in perchlorates, where our DFT code's match a calculation with all the electrons."}, "notes": ["A Bader charge is not an oxidation state: in a salt it's usually smaller, and in an alloy it also counts how the atoms share the space.", "Our own script averages the atoms' charges, and gives any maximum of the density on a bond between two like atoms of a non-metal or metalloid to those atoms.", "Electrons between the atoms, as in an electride, count as an atom's unless the density has a maximum there."], "caution": "The crystal's structure or ground state is in some doubt; see the notes after the results.", "values": {"mean_charges_e": {"Ni": 0.14, "Rh": -0.06, "As": -0.08}, "mean_basin_volumes_Å3": {"Ni": 10.4, "Rh": 15.1, "As": 13.7}}, "structure": {"cell": {"a": 6.134, "b": 3.641, "c": 7.01}, "sites": [["Ni", "4c", 0.1307, 0.25, 0.0635], ["Rh", "4c", 0.0405, 0.25, 0.6634], ["As", "4c", 0.2566, 0.25, 0.37]], "relaxed_in": "r²SCAN", "starting_structure": "a calculated one from the Alexandria database"}, "ground_state": {"method": "r²SCAN", "program": "our DFT code", "energy_above_hull_meV_per_atom": 32, "magnetic_order": "none"}, "notes_on_the_results": {"notes": ["The remaining notes are on the crystal's structure and ground state.", "The crystal lies 32 meV per atom above another structure of this formula, a measured one (COD 9015763) in space group P4/nmm."]}, "run_times": {"this_property": ["Our DFT code, r²SCAN single point with Bader charges (12 atoms, 588 k-points): 19 s on 16 vCPUs (Intel Xeon)."]}}